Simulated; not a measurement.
{"material": "Rh(111) on NaCl(110) (rock salt structure)", "family": "metal films on oxides and halides", "design": {"metal": "Rh(111)", "substrate": "NaCl(110)"}, "interface": "Rh(111) on NaCl(110) (rock salt structure)", "metal_structure": "fcc", "model": "A clean film on a clean face, at 0 K. It is strained to a common cell with at least six of its atoms to a layer, and never to a smaller one or a multiple of that, even where the two lattices match, so it usually meets the face at many different sites. The work of adhesion is the work to part them, or twice the metal's surface energy if that is less. The contact angle follows from it by the Young–Dupré equation.", "method": "r²SCAN+rVV10 with PAW at 450 eV, in the DFT code. The learned potential PET-MAD searched for the face's reconstruction and the film's placing, and DFT relaxed the lowest that it found, with the ceramic's lower half held and the film's outer layers rigid. There is no dipole correction. Each material's crystal and surface energy, and an insulator's band edges, were calculated once beforehand, and aren't among this design's timed runs.", "check_against_measurements": {"summary": "The work of adhesion was compared with published wetting, mostly read at second hand (Harding 1970, Ogino 1973, Li 1992, Gladkikh 2015, and others). Nearly all is of liquid drops, whose works were divided by 0.78, the median ratio of the liquids' measured tensions to the calculated surface energies. On 46 pairs, changes were 0.73 J/m² off, against 0.84 for predicting none, but changes of substrate alone were no better than predicting none, and Fe, Co and Ni on silica came out about 1 J/m² too low. So the least change is supported only for a change of metal. A single contact angle, fitted to all pairs, does better, at 0.60. Pairs that reacted in the laboratory were left out, though some are allowed here, such as Ti on MgO. The angle was not scored, and the height and the barrier are unchecked. Three pairs that were found later, on Y₂O₃ and BaTiO₃, were missed by 0.4 to 0.6 J/m², and leave those figures nearly as they are. Only 16 of the listed crystals were compared, so the rest are unchecked, as are films of Sb, Bi and compounds.", "properties": {"work of adhesion": {"bar": "missed, with an error in a change of 0.73 J/m² where at most 0.45 was allowed, and 73% of signs right where 80% were needed", "least_change_taken_as_resolved": "0.8 J/m²"}}, "failed": {"a work of adhesion's change between two substrates": "an error in a change of 0.68 J/m², against a bar of 0.45 and 0.60 for predicting no change"}}, "work_of_adhesion_J_per_m2": 0.67, "work_to_part_J_per_m2": 0.67, "work_to_part_before_sides_relax_J_per_m2": 0.75, "work_to_part_by_PET_MAD_J_per_m2": 0.32, "given_back_as_sides_relax_J_per_m2": {"film": 0.07, "ceramic": 0.02}, "contact_angle_degrees": 138, "metal_surface_energy_J_per_m2": 2.67, "ceramic_surface_energy_mean_of_both_faces_J_per_m2": 0.47, "first_layer_above_highest_ceramic_atom_angstrom": 2.6, "first_layer_to_nearest_ceramic_atom": {"Rh–Na": {"least_angstrom": 2.88, "mean_angstrom": 3.34, "film_atoms": 11, "film_atoms_near_the_least": 4, "near_means_within_angstrom": 0.35}, "Rh–Cl": {"least_angstrom": 2.55, "mean_angstrom": 3.25, "film_atoms": 11, "film_atoms_near_the_least": 3, "near_means_within_angstrom": 0.35}}, "in_the_top_angstrom_of_a_cell_of_the_bare_face": "1 Cl and 1 Na", "area_angstrom2": 65.7, "film_principal_strains": [0.0128, -0.0502], "angle_as_laid_between_film_shortest_in_plane_bond_and_face_shortest_repeat_degrees": 11.4, "k_mesh": [4, 3, 1], "electron_barrier_with_HSE06_edges_eV": 2.76, "ceramic_HSE06_gap_on_its_mesh_eV": 6.65, "barrier_range_over_the_middle_atoms_eV": 0.19, "barrier_definition": "The bulk's HSE06 conduction edge, lined up on the electrostatic potential at the slab's middle atoms, less the slab's r²SCAN+rVV10 Fermi level. The range is the span of those atoms' line-ups. That span is between single sites of a thin, relaxed slab, and isn't the mean's error. In 173 test designs the innermost atoms alone moved the mean by at most about 0.25 eV.", "bulk_HSE06_and_r2SCAN_edges_seconds_on_16_CPUs": 3, "structure_relaxed_by_PET_MAD": {"cell_angstrom": [[3.937, 5.567, 0.0], [-7.873, 5.567, 0.0], [0.0, 0.0, 28.175]], "elements": ["Na", "Na", "Na", "Cl", "Cl", "Cl", "Na", "Na", "Na", "Cl", "Cl", "Cl", "Na", "Na", "Na", "Cl", "Cl", "Cl", "Na", "Na", "Na", "Cl", "Cl", "Cl", "Na", "Na", "Na", "Cl", "Cl", "Cl", "Rh", "Rh", "Rh", "Rh", "Rh", "Rh", "Rh", "Rh", "Rh", "Rh", "Rh", "Rh", "Rh", "Rh", "Rh", "Rh", "Rh", "Rh", "Rh", "Rh", "Rh", "Rh", "Rh", "Rh", "Rh", "Rh", "Rh", "Rh", "Rh", "Rh", "Rh", "Rh", "Rh", "Rh", "Rh", "Rh", "Rh", "Rh", "Rh", "Rh", "Rh", "Rh", "Rh", "Rh"], "positions_angstrom": [[-1.974, 8.356, 5.679], [1.963, 2.788, 5.679], [-1.974, 2.788, 5.679], [-1.961, 5.567, 5.5], [-5.898, 5.567, 5.5], [1.975, 5.567, 5.5], [-3.927, 5.57, 7.423], [-7.864, 5.57, 7.423], [0.01, 5.57, 7.423], [-3.937, 8.351, 7.505], [-0.0, 2.784, 7.505], [-3.937, 2.784, 7.505], [-1.968, 8.351, 9.481], [1.968, 2.784, 9.481], [-1.968, 2.784, 9.481], [-1.968, 5.567, 9.481], [-5.905, 5.567, 9.481], [1.968, 5.567, 9.481], [-3.972, 5.569, 11.454], [3.957, 5.585, 11.43], [-0.003, 5.568, 11.49], [-3.923, 8.354, 11.474], [0.006, 2.818, 11.458], [-3.961, 2.763, 11.49], [-1.982, 8.373, 13.4], [1.976, 2.821, 13.358], [-1.959, 2.753, 13.34], [-2.071, 5.484, 13.482], [-5.974, 5.661, 13.476], [2.097, 5.595, 13.486], [-4.499, 14.018, 16.103], [-1.299, 17.045, 15.948], [-1.997, 14.505, 16.195], [-6.281, 16.036, 15.91], [-7.022, 13.499, 16.147], [-3.792, 16.531, 16.165], [-8.088, 18.07, 16.132], [-8.779, 15.496, 16.148], [-5.587, 18.556, 16.183], [-10.593, 17.539, 16.006], [-7.364, 20.58, 16.138], [-3.424, 15.06, 18.328], [-4.124, 12.504, 18.202], [-0.913, 15.58, 18.314], [-5.196, 17.079, 18.321], [-5.929, 14.579, 18.264], [-2.689, 17.598, 18.31], [-7.003, 19.11, 18.313], [-7.699, 16.58, 18.292], [-4.494, 19.628, 18.315], [-9.505, 18.597, 18.31], [-10.214, 16.077, 18.307], [-2.33, 16.113, 20.488], [-3.046, 13.582, 20.488], [-3.762, 11.052, 20.488], [-4.12, 18.138, 20.488], [-4.836, 15.607, 20.488], [-5.551, 13.076, 20.488], [-5.909, 20.162, 20.488], [-6.625, 17.631, 20.488], [-7.341, 15.101, 20.488], [-8.414, 19.656, 20.488], [-9.13, 17.125, 20.488], [-4.478, 14.089, 22.675], [-1.257, 17.125, 22.675], [-1.973, 14.595, 22.675], [-6.267, 16.113, 22.675], [-6.983, 13.582, 22.675], [-3.762, 16.619, 22.675], [-8.056, 18.138, 22.675], [-8.772, 15.607, 22.675], [-5.551, 18.644, 22.675], [-10.562, 17.631, 22.675], [-7.341, 20.668, 22.675]]}, "structure_relaxed_by_DFT": {"cell_angstrom": [[3.937, 5.567, 0.0], [-7.873, 5.567, 0.0], [0.0, 0.0, 28.175]], "elements": ["Na", "Na", "Na", "Cl", "Cl", "Cl", "Na", "Na", "Na", "Cl", "Cl", "Cl", "Na", "Na", "Na", "Cl", "Cl", "Cl", "Na", "Na", "Na", "Cl", "Cl", "Cl", "Na", "Na", "Na", "Cl", "Cl", "Cl", "Rh", "Rh", "Rh", "Rh", "Rh", "Rh", "Rh", "Rh", "Rh", "Rh", "Rh", "Rh", "Rh", "Rh", "Rh", "Rh", "Rh", "Rh", "Rh", "Rh", "Rh", "Rh", "Rh", "Rh", "Rh", "Rh", "Rh", "Rh", "Rh", "Rh", "Rh", "Rh", "Rh", "Rh", "Rh", "Rh", "Rh", "Rh", "Rh", "Rh", "Rh", "Rh", "Rh", "Rh"], "positions_angstrom": [[-1.974, 8.356, 5.679], [1.963, 2.788, 5.679], [-1.974, 2.788, 5.679], [-1.961, 5.567, 5.5], [-5.898, 5.567, 5.5], [1.975, 5.567, 5.5], [-3.927, 5.57, 7.423], [-7.864, 5.57, 7.423], [0.01, 5.57, 7.423], [-3.937, 8.351, 7.505], [-0.0, 2.784, 7.505], [-3.937, 2.784, 7.505], [-1.968, 8.351, 9.481], [1.968, 2.784, 9.481], [-1.968, 2.784, 9.481], [-1.968, 5.567, 9.481], [-5.905, 5.567, 9.481], [1.968, 5.567, 9.481], [-3.978, 5.573, 11.474], [3.943, 5.591, 11.431], [-0.01, 5.578, 11.503], [-3.931, 8.359, 11.442], [0.001, 2.82, 11.428], [-3.967, 2.777, 11.466], [-2.003, 8.402, 13.366], [1.964, 2.823, 13.316], [-1.959, 2.77, 13.323], [-2.066, 5.491, 13.448], [-6.002, 5.673, 13.454], [2.078, 5.61, 13.441], [-4.482, 14.008, 16.069], [-1.285, 17.039, 15.922], [-1.983, 14.499, 16.141], [-6.264, 16.038, 15.912], [-7.005, 13.495, 16.103], [-3.771, 16.521, 16.12], [-8.061, 18.057, 16.094], [-8.77, 15.498, 16.096], [-5.564, 18.555, 16.125], [-10.562, 17.525, 15.967], [-7.354, 20.571, 16.099], [-3.409, 15.048, 18.29], [-4.114, 12.499, 18.171], [-0.902, 15.568, 18.268], [-5.185, 17.069, 18.278], [-5.913, 14.563, 18.228], [-2.682, 17.584, 18.266], [-6.992, 19.102, 18.277], [-7.691, 16.568, 18.255], [-4.482, 19.614, 18.274], [-9.494, 18.589, 18.266], [-10.203, 16.065, 18.265], [-2.323, 16.104, 20.44], [-3.039, 13.573, 20.44], [-3.754, 11.042, 20.44], [-4.112, 18.128, 20.44], [-4.828, 15.597, 20.44], [-5.544, 13.067, 20.44], [-5.902, 20.152, 20.44], [-6.617, 17.622, 20.44], [-7.333, 15.091, 20.44], [-8.407, 19.646, 20.44], [-9.122, 17.116, 20.44], [-4.47, 14.079, 22.628], [-1.249, 17.116, 22.628], [-1.965, 14.585, 22.628], [-6.26, 16.104, 22.628], [-6.975, 13.573, 22.628], [-3.754, 16.61, 22.628], [-8.049, 18.128, 22.628], [-8.765, 15.597, 22.628], [-5.544, 18.634, 22.628], [-10.554, 17.622, 22.628], [-7.333, 20.658, 22.628]]}, "run_times": ["search of a film's placings with PET-MAD (74 atoms): 27 s on 16 vCPUs (AMD EPYC).", "r²SCAN+rVV10 relaxation of a slab, 5 runs (30 to 74 atoms): 24 to 258 s each on 16 vCPUs (AMD EPYC, Intel Xeon).", "r²SCAN+rVV10 levels of a slab (74 atoms): 43 s on 16 vCPUs (AMD EPYC)."]}